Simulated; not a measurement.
{"formula": "Ba2ScNbO6", "space_group": "Fm-3m", "property": "band gap under pressure", "method": {"name": "r²SCAN, from cells of slightly less and more volume with the shape and atoms relaxed, at 0 K", "program": "dft", "known_error": "In our tests of r²SCAN on nine mostly stiff crystals without moments, the gap's dE/d ln V was on average 1.0 eV from the measured one and its dE/dP 7 meV per GPa, though a soft crystal's error per GPa can be many times that."}, "notes": ["The remaining notes are on the crystal's structure and ground state.", "In a wide-gap oxide of Ti, V, Nb, Ta, Mo or W, the gap in r²SCAN is typically 0 to 15% below the measured edge of absorption, by our tests."], "values": {"gap_slope_with_pressure_meV_per_GPa": 14.0, "gap_slope_with_log_volume_eV": -2.24, "least_direct_gap_slope_with_log_volume_eV": -2.24, "hydrostatic_bulk_modulus_GPa": 160}, "structure": {"cell": {"a": 8.238}, "sites": [["Ba", "8c", 0.25, 0.25, 0.25], ["Sc", "4a", 0, 0, 0], ["Nb", "4b", 0.5, 0.5, 0.5], ["O", "24e", 0.2571, 0, 0]], "relaxed_in": "r²SCAN", "starting_structure": "a calculated one from the Materials Project"}, "ground_state": {"method": "r²SCAN", "program": "dft", "energy_above_hull_meV_per_atom": 0, "band_gap_eV": 3.22, "magnetic_order": "none"}, "notes_on_the_results": {"notes": ["With 2% less and more volume (steps of 0.02 in ln V), and the shape and atoms relaxed, the pressure changes by +3.35 and −3.06 GPa, which is a bulk modulus of 160 GPa.", "The r²SCAN gap changes by +45 meV when squeezed and by −45 meV when stretched, so dE/d ln V is −2.24 eV and dE/dP is 14.0 meV per GPa.", "The gap stays direct, so the least direct gap has nearly the same slope."]}, "run_times": {"this_property": ["r²SCAN relaxation in a fixed cell, 3 runs (10 atoms, 7×7×7 k-mesh, 3 steps): 11 to 14 s each on 4 vCPUs (AMD EPYC), summing to 37 s.", "r²SCAN single point with band energies, 3 runs (10 atoms, 4×4×4 k-mesh, bands at 22 k-points): 7 to 9 s each on 4 vCPUs (AMD EPYC), summing to 25 s.", "Together these used 4.1 vCPU-minutes."]}}